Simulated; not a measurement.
{"formula": "CoS2O6F2", "space_group": "P-3", "property": "band gap", "method": {"name": "HSE06, without phonons or spin–orbit coupling", "program": "our DFT code", "known_error": "In our tests on 44 magnetic insulators of 3d metals, HSE06 missed the measured gap, mostly an edge of absorption, by 0.7 eV on average, and was usually too wide."}, "notes": ["The least direct gap is taken within one spin.", "Excitations within a partly filled d shell can absorb light far below this gap.", "The remaining notes are on the crystal's structure and ground state.", "r²SCAN+U+rVV10 can choose the wrong magnetic order, or give one to a crystal that really has none."], "caution": "The crystal's structure or ground state is in some doubt; see the notes after the results.", "structure": {"cell": {"a": 4.958, "c": 6.661}, "sites": [["Co", "1a", 0, 0, 0], ["S", "2d", "1/3", "2/3", 0.2318], ["O", "6g", 0.0652, 0.3692, 0.1812], ["F", "2d", "1/3", "2/3", 0.4655]], "relaxed_in": "r²SCAN+U+rVV10 (U = 2.3 eV on Co)", "starting_structure": "a guess, made by putting other elements into another crystal's structure, and relaxing or resizing it with learned potentials"}, "values": {"band_gap_eV": 4.91, "gap_type": "indirect", "valence_top_at": "M", "conduction_bottom_at": "A", "least_direct_gap_eV": 5.03, "least_direct_gap_at": "M", "sizes_of_the_largest_moments_within_atomic_spheres_μB": {"Co": 2.67}}, "ground_state": {"method": "r²SCAN+U+rVV10", "program": "our DFT code", "energy_above_hull_meV_per_atom": 0, "band_gap_eV": 3.75, "magnetic_order": "ferromagnetic", "kind_of_order_is_decided_in_this_method": false}, "repeats": [{"of": "a hybrid functional", "report": ["VASP repeated HSE06 on the ground state's structure, at the same band edges, and found a gap of 4.94 eV. It ran on a coarse k-mesh. Its gap is corrected by the change in our DFT code's from that mesh to a finer one, which is under 0.01 eV and is included in that figure.", "Moments in HSE06: Co 2.67 (2.65 before) μB, with a net moment of 3.00 μB per formula unit."], "run_times": {"this_calculation": ["Our DFT code, HSE06 single point with band energies (11 atoms, 18 k-points, bands at 2 k-points, spin-polarised): 17 s on 16 vCPUs (AMD EPYC)."]}}], "notes_on_the_results": {"notes": ["Both edges belong to the minority spin.", "The remaining notes are on the crystal's structure and ground state.", "The magnetic order is undecided, since the lowest states are too close to rank with confidence."]}, "run_times": {"this_property": ["Our DFT code, HSE06 single point with band energies (11 atoms, 36 k-points, bands at 2 k-points, spin-polarised): 24 s on 16 vCPUs (AMD EPYC)."]}}